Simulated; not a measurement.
{"formula": "C7H11N3O5", "space_group": "P2_1", "property": "spin–orbit splittings at the band edges", "method": {"name": "r²SCAN with spin–orbit coupling", "program": "dft", "known_error": "In our tests on 11 semiconductors with no atom heavier than tellurium, r²SCAN's split-off energies were typically 5% under the measured ones (in Carrier and Wei, arXiv:cond-mat/0403409), while its gaps are usually too narrow, and its spin splittings have had only one test against measurement (Sakano et al., arXiv:1205.3005)."}, "notes": ["The bands, and so the gap, were made self-consistent with spin–orbit coupling, with no atom moved.", "Coordinates of k are in the reciprocal axes of the conventional cell.", "The remaining notes are on the crystal's structure and ground state.", "In a crystal of molecules, the gap in r²SCAN+rVV10 was typically 35 to 45% narrower than by G₀W₀ in our tests."], "values": {"r²SCAN_gap_without_the_coupling_eV": 4.99, "r²SCAN_gap_with_the_coupling_eV": 4.99, "valence_top_at": "zone-boundary point k = (0.5, 0, −0.5)", "conduction_bottom_at": "near k = (0.5, 0.46, −0.5)", "valence_spin_splitting_meV": 0, "valence_spin_splitting_coefficient_α_eV_Å": "under 0.05", "conduction_spin_splitting_meV": 0}, "structure": {"cell": {"a": 8.346, "b": 5.126, "c": 10.142, "beta": 96.47}, "sites": [["C", "2a", 0.0007, 0, 0.1679], ["C", "2a", 0.0806, 0.87, 0.2922], ["C", "2a", 0.1563, 0.6219, 0.8003], ["C", "2a", 0.1699, 0.2766, 0.6317], ["C", "2a", 0.2647, 0.4151, 0.7478], ["C", "2a", 0.3337, 0.66, 0.3774], ["C", "2a", 0.3595, 0.4051, 0.1982], ["H", "2a", 0.024, 0.3537, 0.9103], ["H", "2a", 0.0793, 0.1499, 0.134], ["H", "2a", 0.1081, 1.0134, 0.3722], ["H", "2a", 0.1291, 0.7674, 0.7218], ["H", "2a", 0.1461, 0.4158, 0.5496], ["H", "2a", 0.2377, 0.1116, 0.5986], ["H", "2a", 0.2287, 0.6601, 0.0707], ["H", "2a", 0.2716, 0.9191, 0.8907], ["H", "2a", 0.3689, 0.5104, 0.712], ["H", "2a", 0.3649, 0.3126, 0.9282], ["H", "2a", 0.4985, 0.3479, 0.3893], ["O", "2a", 0.0203, 0.1712, 0.6641], ["O", "2a", 0.2324, 0.747, 0.9153], ["O", "2a", 0.3197, 0.2277, 0.8464], ["O", "2a", 0.3471, 0.7499, 0.4904], ["O", "2a", 0.4105, 0.2443, 0.1246], ["N", "2a", 0.2326, 0.754, 0.2716], ["N", "2a", 0.2367, 0.5787, 0.1653], ["N", "2a", 0.411, 0.4492, 0.3313]], "relaxed_in": "r²SCAN+rVV10", "starting_structure": "a measured one from the Crystallography Open Database"}, "ground_state": {"method": "r²SCAN+rVV10", "program": "dft", "energy_above_hull_meV_per_atom": 220, "magnetic_order": "none"}, "notes_on_the_results": {"notes": ["Without the coupling, neither edge is a threefold level that lies clear of the other bands, so no split-off energy is given.", "Spins at the valence edge: the band's two branches lie within 1 meV of each other. Near the zone-boundary point k = (0.5, 0, −0.5) they have no splitting that is linear in k, or one with a coefficient under 0.05 eV Å.", "Spins at the conduction edge: the band's two branches lie within 1 meV of each other. The edge lies 0.051 Å⁻¹ from the zone-boundary point k = (0.5, 0.5, −0.5), where time reversal makes them meet, and 2.2 meV lower than the band there. That is more than the splitting, so the edge has been moved by something else, and no linear coefficient describes it.", "The remaining notes are on the crystal's structure and ground state.", "Its volume ends 5% smaller than in the measured structure from which it began. The calculation leaves out thermal and zero-point expansion."]}, "run_times": {"this_property": ["r²SCAN single point, 2 runs (52 atoms): 9 s (24 k-points) and 35 s (96 k-points) on 16 vCPUs (Intel Xeon).", "r²SCAN single point with band energies, 3 runs (52 atoms, 24 k-points): from 17 s (bands at 10 k-points) to 50 s (bands at 59 k-points) on 16 vCPUs (Intel Xeon), summing to 95 s.", "r²SCAN+SOC single point with band energies (52 atoms, 24 k-points, with a search for the band edges over many further k-points): 2.9 min on 16 vCPUs (Intel Xeon).", "Together these used 83 vCPU-minutes."]}}